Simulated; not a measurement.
{"formula": "UIr", "space_group": "Cmcm", "property": "Bader charges", "method": {"name": "r²SCAN, with Bader's analysis of the density", "program": "our DFT code", "known_error": "In our tests on over 100 crystals, our DFT code's and VASP's mean charges of an element differed by 0.01 e in the median, and by about 0.3 e at most, in perchlorates, where our DFT code's match a calculation with all the electrons."}, "notes": ["A Bader charge is not an oxidation state: in a salt it's usually smaller, and in an alloy it also counts how the atoms share the space.", "Our own script averages the atoms' charges, and gives any maximum of the density on a bond between two like atoms of a non-metal or metalloid to those atoms.", "Electrons between the atoms, as in an electride, count as an atom's unless the density has a maximum there.", "The values leave out spin–orbit coupling.", "The remaining notes are on the crystal's structure and ground state.", "A partly filled 5f shell has several states in r²SCAN, and a calculation can end in one that is up to 0.1 eV per atom above the lowest, with another gap and another ranking of the magnetic orders. In our tests, r²SCAN's volumes for metals with moments on uranium ran from 4% too small to 7% too large.", "DFT can miss strong correlation in the 5f bands of uranium, so the real states at the Fermi level may be quite different.", "r²SCAN can give a metal moments that are too large, or that the real one lacks, and can choose the wrong order."], "caution": "The crystal's structure or ground state is in some doubt; see the notes after the results.", "structure": {"cell": {"a": 3.835, "b": 10.896, "c": 4.059}, "sites": [["U", "4c", 0, 0.1355, 0.25], ["Ir", "4c", 0, 0.4022, 0.25]], "relaxed_in": "r²SCAN", "starting_structure": "a calculated one from the Materials Project"}, "values": {"mean_charges_e": {"U": 1.47, "Ir": -1.47}, "mean_basin_volumes_Å3": {"U": 19.6, "Ir": 22.8}}, "ground_state": {"method": "r²SCAN", "program": "our DFT code", "energy_above_hull_meV_per_atom": 0, "magnetic_order": "antiferromagnetic", "kind_of_order_is_decided_in_this_method": false}, "notes_on_the_results": {"notes": ["The remaining notes are on the crystal's structure and ground state.", "The crystal's relaxation began in space group P2_1 with 16 atoms in the primitive cell, and ended within 0.03 Å of the higher symmetry of space group Cmcm.", "The ground state's moments on uranium are the spins alone, without the orbital moments that spin–orbit coupling brings. The real moments on uranium, and their order, may be quite different, and in many such metals they vanish.", "The magnetic order is undecided, since the lowest states are too close to rank with confidence."]}, "run_times": {"this_property": ["Our DFT code, r²SCAN single point with Bader charges (16 atoms, 288 k-points, spin-polarised): 3.6 min on 16 vCPUs (AMD EPYC)."]}}